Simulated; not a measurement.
{"formula": "Ag", "space_group": "Fm-3m", "property": "phonon-limited electrical resistivity", "method": {"name": "Harmonic phonons and their coupling to the electrons by linear response in r²SCAN, without spin–orbit coupling, and then the Boltzmann equation, whose result our own script scales to the converged plasma energy", "program": "dft", "known_error": "In our tests it gave 0.8 to 1.4 times the measured resistivities of 15 elements, and over twice that of Cd."}, "notes": ["The mesh of phonons stands for a supercell 15 Å wide. The electrons' smearing of 0.4 eV, with which the phonons were calculated, can hide a weak charge-density wave.", "The wire is a square one, whose walls scatter every electron diffusely.", "In our tests on 20 superconductors, λ in r²SCAN was typically 1.5 times the value inferred from experiment."], "caution": "Some of these results are doubtful; see the notes after them.", "values": {"resistivity_300K_microohm_cm": 1.8, "resistivity_rise_300K_percent_per_K": 0.35, "resistivity_77K_microohm_cm": 0.34, "resistivity_of_8nm_wire_along_best_of_three_axes_300K_microohm_cm": 13, "current_weighted_mean_free_path_300K_nm": 49, "drude_lifetime_300K_fs": 32, "electronic_thermal_conductivity_by_wiedemann_franz_300K_W_per_m_K": 410, "plasma_energy_eV": 9.3, "root_mean_square_fermi_speed_1e6_m_per_s": 1.49, "states_of_both_spins_at_fermi_level_per_eV_per_atom": 0.26, "electron_phonon_coupling_lambda": 0.14, "transport_electron_phonon_coupling": 0.13, "phonon_energy_below_which_half_of_the_transport_coupling_lies_meV": 12}, "measured": ["Measured: electron–phonon coupling constant 0.11 (tunnelling).", "Measured: electron–phonon coupling constant 0.1 (empirical, from tunnelling, Tc and specific heat).", "Measured: electron–phonon coupling constant 0.1 (point-contact (transport-like) lambda, free-electron model, point-contact spectroscopy).", "Measured: plasma energy 9.01 eV.", "Measured: plasma energy 9.1 eV (Drude, interband term separate).", "Measured: plasma energy 9.02 eV (Drude fit to optical data).", "Measured: resistivity 1.61 μΩ cm (298 K, high purity).", "Measured: resistivity 1.63 μΩ cm (293 K).", "Measured: resistivity 1.59 μΩ cm (DC)."], "structure": {"cell": {"a": 4.105}, "sites": [["Ag", "4a", 0, 0, 0]], "relaxed_in": "r²SCAN", "starting_structure": "a measured one from the Crystallography Open Database"}, "ground_state": {"method": "r²SCAN", "program": "dft", "energy_above_hull_meV_per_atom": 0, "magnetic_order": "none"}, "notes_on_the_results": {"notes": ["In μΩ cm, the resistivity is 1207 times the transport coupling, λ_tr, over the square of the plasma energy in eV, times 0.98 for how fully 300 K excites the phonons, and times 0.99 for the rest: the current favours the states that scatter least, and the bands change within kT of the Fermi level. The rise with temperature and the value at 77 K are by Ziman's formula, which at 77 K lay 10 to 80% above the full Boltzmann equation in our tests.", "The mean free path isn't scaled to the converged plasma energy, and its convergence with the mesh for the Fermi surface wasn't checked. With an eighth of the points on the mesh for the Fermi surface, the resistivity comes out within 1%, and the wire's differs by under 1%. The full mesh's density of states is within 3% of the converged one. The phonons' own mesh wasn't refined. The phonons were calculated directly at none of the wavevectors that would double the primitive cell, so an instability there could be missed."]}, "run_times": {"this_property": ["r²SCAN single point (1 atom, 8×8×8 k-mesh): 1 s on 4 vCPUs (AMD EPYC).", "r²SCAN relaxation, 2 runs (1 atom, 4 steps): 3 s (17×17×17 k-mesh) and 6 s (23×23×23 k-mesh) on 4 vCPUs (AMD EPYC).", "r²SCAN DFPT electron–phonon coupling with its ground state, Boltzmann resistivity and Eliashberg equations (1 atom, 15×15×15 k-mesh, 5×5×5 q-mesh, 40×40×40 fine k- and q-mesh): 3.0 min on 16 vCPUs (AMD EPYC).", "Together these used 48 vCPU-minutes."]}}